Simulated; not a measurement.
{"formula": "Ba8PtAgAu2", "space_group": "P2/m", "property": "relaxed structure and formation energy", "method": {"name": "r²SCAN", "program": "our DFT code", "known_error": "On alloys and other crystals with few anions or none in our tests, it missed measured formation enthalpies by 0.05 eV per atom and volumes by 1.5% on average. Its competing phases and elements may have used any of our builds. Put on one zero, their energies agreed within 0.13 meV per atom in nine of ten, but about one magnetic run in fifty ended in another state."}, "notes": ["A learned potential took the relaxation's first steps, and DFT finished it. No distortion of lower symmetry was looked for, except any that an order of spins or orbitals brings, so the crystal may be unstable against one.", "The values with spin–orbit coupling rest on a further run, with no atom moved. All the others leave it out. In our tests on six compounds, our DFT code and VASP differed by 0.01 eV per atom on average in the coupling's effect on the formation energy.", "The hull is built from a list of measured and predicted phases of these elements, in the same method. Most of those were relaxed by a learned potential and then loosely by DFT, which in a few left the potential's cell as it was.", "In our tests the cohesive energies of 22 transition metals missed by 0.4 eV per atom on average, and a compound carries its elements' errors in proportion.", "The states at the Fermi level are averaged over about 0.1 eV.", "A label such as Ba1 counts that element's sites, in the structure's order.", "The formation energy is relative to bcc Ba, fcc Pt, fcc Ag and fcc Au.", "Our list of phases has no other structure of this formula, so none was compared."], "structure": {"cell": {"a": 7.675, "b": 9.661, "c": 7.844, "beta": 90.14}, "sites": [["Ba", "2m", 0.2725, 0, 0.6926], ["Ba", "2n", 0.2854, 0.5, 0.6768], ["Ba", "4o", 0.2157, 0.2353, 0.1808], ["Pt", "1a", 0, 0, 0], ["Ag", "1b", 0, 0.5, 0], ["Au", "2l", 0.5, 0.2458, 0.5]], "relaxed_in": "r²SCAN", "before_relaxation": {"source": "a calculated one from the Alexandria database", "space_group": "P2/m", "cell": {"a": 7.647, "b": 9.718, "c": 7.922, "beta": 90.13}, "sites": [["Ba", "2m", 0.2611, 0, 0.6832], ["Ba", "2n", 0.2729, 0.5, 0.6675], ["Ba", "4o", 0.227, 0.2354, 0.1714], ["Pt", "1a", 0, 0, 0], ["Ag", "1b", 0, 0.5, 0], ["Au", "2l", 0.5, 0.2462, 0.5]]}}, "values": {"formation_energy_eV_per_atom": -0.502, "energy_above_hull_meV_per_atom": 16, "cohesive_energy_eV_per_atom": 3.14, "band_gap_eV": 0.0, "states_at_fermi_level_per_eV_per_atom": 0.78, "unenhanced_sommerfeld_coefficient_mJ_per_K2_per_mol_of_atoms": 1.84, "density_g_per_cm3": 5.13, "volume_Å3_per_atom": 48.47, "magnetic_order": "none", "formation_energy_with_spin_orbit_eV_per_atom": -0.489, "band_gap_with_spin_orbit_eV": 0.0, "states_at_fermi_level_with_spin_orbit_per_eV_per_atom": 0.78, "dimensions_of_bonding": 3, "is_polar": false, "nearest_neighbours_Å": {"Ba–Pt": 3.15, "Ba–Au": 3.27, "Ba–Ag": 3.36}, "neighbours": {"Ba1": "1 Pt at 3.20 Å and 2 Au at 3.31 Å", "Ba2": "2 Au at 3.27 Å and 1 Ag at 3.36 Å", "Ba3": "1 Pt at 3.15 Å, 1 Au at 3.32 Å and 1 Ag at 3.36 Å", "Pt": "6 Ba (4 at 3.15 and 2 at 3.20 Å) [octahedron]", "Ag": "6 Ba at 3.36 Å [octahedron, angles 81 to 99°]", "Au": "6 Ba (2 at 3.27, 2 at 3.31 and 2 at 3.32 Å) [octahedron, angles 83 to 94°]"}, "lowest_mixture_of_other_formulas": [{"formula": "Ba2Au", "space_group": "Fd-3m", "share_of_atoms": 0.5, "formation_energy_eV_per_atom": -0.562, "structure_is_from": "Alexandria"}, {"formula": "Ba3Pt", "space_group": "R-3", "share_of_atoms": 0.333, "formation_energy_eV_per_atom": -0.579, "structure_is_from": "our own calculations"}, {"formula": "BaAg", "space_group": "Pnma", "share_of_atoms": 0.167, "formation_energy_eV_per_atom": -0.267, "structure_is_from": "the Materials Project"}], "energy_above_that_mixture_meV_per_atom": 16}, "notes_on_the_results": {"notes": ["No lower state came from starting with parallel spins."]}, "run_times": {"relaxation_and_ground_state": ["The learned potential PET-MAD, first guess at the structure, which DFT may not use (12 atoms): 13 s on 4 vCPUs (AMD EPYC).", "Our DFT code, r²SCAN single point, 2 runs (12 atoms): 21 s (60 k-points, light settings) and 69 s (3×3×3 k-mesh, spin-polarised) on 4 vCPUs (AMD EPYC).", "Our DFT code, r²SCAN single point, 2 runs (12 atoms, 60 k-points, spin-polarised, light settings): 17 to 25 s each on 16 vCPUs (AMD EPYC).", "Our DFT code, r²SCAN relaxation, 2 runs (12 atoms): 17 s (150 k-points, 2 steps) and 31 s (72 k-points, 5 steps) on 16 vCPUs (AMD EPYC).", "Our DFT code, r²SCAN single point with band energies (12 atoms, 72 k-points, bands at 138 k-points): 27 s on 16 vCPUs (AMD EPYC).", "Our DFT code, r²SCAN single point with density of states (12 atoms, 36 k-points, 288-point k-mesh for the density of states): 17 s on 16 vCPUs (AMD EPYC).", "Our DFT code, r²SCAN+SOC single point with density of states (12 atoms, 36 k-points, 288-point k-mesh for the density of states): 1.8 min on 16 vCPUs (AMD EPYC).", "Together these used 71 vCPU-minutes."]}}